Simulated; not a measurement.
{"formula": "Sb2S3", "space_group": "P-1", "property": "one free layer's structure and bands, and the energy to peel it off the crystal", "method": {"name": "r²SCAN+rVV10, with HSE06 for the gap that is marked so", "program": "dft", "known_error": "In our tests its exfoliation energies lay within the wide scatter of measurements for three crystals and 35% under the one measurement for a fourth, the gaps of 11 monolayers were on average a fifth narrower than tunnelling spectra give on a substrate (which itself narrows them), and the ionisation energies of three dichalcogenides were within 0.15 eV of the usual values on a substrate, so that with the narrow gaps their affinities came out 0.4 to 0.6 eV too large, while wide-gap BN's ionisation energy was 1.5 eV too small. Those tests were all without HSE06."}, "notes": ["X lies along the layer's a, and Y along its b.", "Here k is in the reciprocal vectors of the layer's cell.", "The layer is polar, so its ionisation energies and affinities are for its lower face and then its upper one, by the heights in its structure.", "The layer's other figures leave out spin–orbit coupling.", "The layer was relaxed with about 14 Å of vacuum between its images, keeping its symmetry, and wasn't tested for distortions or unstable vibrations. Its cell is converged to about 0.3% by its stress, with any steps made between relaxations in fixed cells.", "The space group and the ground state are the bulk crystal's, as are the sizes of the errors in the later notes, though their warnings about the method hold for the layer too.", "The remaining notes are on the crystal's structure and ground state.", "The gap in r²SCAN+rVV10 is typically 20 to 30% too narrow, by our tests."], "caution": "Some of these results are doubtful; see the notes after them.", "structure": {"free_layer": {"layer_group_in_its_standard_setting": "p1", "cell": {"a": 6.255, "b": 8.85, "gamma": 90.0}, "columns": ["element", "x", "y", "height_Å"], "atoms": [["Sb", 0.0862, 0.2591, -0.913], ["Sb", 0.5134, 0.7603, -0.898], ["Sb", 0.5753, 0.3989, 0.915], ["Sb", 0.0252, 0.8989, 0.926], ["S", 0.6334, 0.501, -1.335], ["S", 0.9683, 0.9988, -1.333], ["S", 0.4222, 0.1624, 0.008], ["S", 0.1793, 0.6619, 0.035], ["S", 0.9302, 0.2892, 1.321], ["S", 0.6707, 0.7893, 1.335]], "relaxed_in": "r²SCAN+rVV10"}, "bulk_crystal": {"cell": {"a": 6.211, "b": 8.804, "c": 10.501, "alpha": 100.19, "beta": 97.85, "gamma": 89.09}, "sites": [["Sb", "2i", 0.0624, 0.1378, 0.1507], ["Sb", "2i", 0.1632, 0.8184, 0.3454], ["Sb", "2i", 0.42, 0.6965, 0.6632], ["Sb", "2i", 0.3882, 0.3664, 0.8343], ["S", "2i", 0.0593, 0.0904, 0.3766], ["S", "2i", 0.0383, 0.27, 0.8752], ["S", "2i", 0.2321, 0.394, 0.2366], ["S", "2i", 0.2777, 0.4308, 0.6141], ["S", "2i", 0.3106, 0.7678, 0.8841], ["S", "2i", 0.4879, 0.892, 0.2608]], "relaxed_in": "r²SCAN+rVV10", "starting_structure": "a guess, made by putting other elements into another crystal's structure, and relaxing or resizing it with learned potentials"}}, "values": {"exfoliation_energy_meV_per_Å2": 18.4, "exfoliation_energy_meV_per_atom": 100, "layer_band_gap_eV": 2.54, "layer_gap_is_direct": false, "layer_least_direct_gap_eV": 2.69, "layer_valence_top_at": "a point 0.6 of the way from Γ to X", "layer_conduction_bottom_at": "a point near k = (0.2, 0.33)", "layer_band_gap_hse06_eV": 3.11, "layer_band_gap_with_spin_orbit_eV": 2.49, "layer_ionisation_energy_eV": [5.74, 5.76], "layer_electron_affinity_eV": [3.19, 3.22], "layer_step_in_vacuum_level_eV": 0.02, "layer_magnetic_order": "none", "layer_thickness_between_outermost_nuclei_Å": 2.67, "layer_strain_when_freed_percent": {"least": -0.2, "greatest": 1.4}, "layer_spacing_in_the_crystal_Å": 5.12, "shortest_contact_between_layers_Å": 3.29}, "ground_state": {"method": "r²SCAN+rVV10", "program": "dft", "energy_above_hull_meV_per_atom": 39, "magnetic_order": "none"}, "notes_on_the_results": {"notes": ["Where the edges lie is less sure than the gap, since other valleys may come close.", "In HSE06, by the DFT code, at the same positions and without spin–orbit coupling or a dipole correction, the layer's gap is 3.11 eV, indirect by 0.14 eV. The crystal's gap in HSE06 is 2.44 eV.", "In the DFT code's r²SCAN+rVV10, with no dipole correction, the layer's gap is 2.49 eV with spin–orbit coupling and 2.54 eV without.", "The shortest contact between the crystal's layers is Sb–S, which may be partly a chemical bond, unlike those in the van der Waals crystals of our tests.", "The remaining notes are on the crystal's structure and ground state.", "The crystal lies 39 meV per atom above another structure of this formula, one from the Materials Project in space group Pnma, whose strongest bonds, judged by their lengths, form chains."]}, "run_times": {"this_property": ["r²SCAN+rVV10 single point, 27 runs (20 atoms, 36 k-points): 6 to 20 s each on 16 vCPUs, summing to 4.0 min.", "r²SCAN+rVV10 single point, 3 runs (10 atoms, cell with vacuum): from 16 s to 18 s (both of those: 12 k-points) on 4 vCPUs (AMD EPYC), summing to 50 s.", "r²SCAN+rVV10 relaxation in a fixed cell, 5 runs (10 atoms, 12 k-points, cell with vacuum): from 6 s (6 steps) to 13 s (5 steps) on 16 vCPUs, summing to 54 s.", "r²SCAN+rVV10 single point with band energies, 6 runs (10 atoms, 12 k-points, cell with vacuum): from 14 s (bands at 45 k-points) to 56 s (bands at 104 k-points) on 16 vCPUs, summing to 2.5 min.", "HSE06 single point with band energies, 2 runs (bands at 4 k-points): 26 s (10 atoms, 9 k-points, cell with vacuum) and 29 s (20 atoms, 24 k-points) on 32 vCPUs (AMD EPYC).", "r²SCAN+rVV10+SOC single point with band energies (10 atoms, 8 k-points, bands at 18 k-points, cell with vacuum): 26 s on 16 vCPUs (AMD EPYC).", "Together these used 2.6 vCPU-hours."]}}